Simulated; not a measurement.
{"subject": "A step of wet etching: the B–O bond of B(OH)₂–OSi(OH)₃, attacked in water by H₃PO₄ with H₃O⁺, with 3 further water molecules", "context": "The cluster is a free molecule that stands for one site of borosilicate glass, with no lattice to hold it. The etchant is met in hot phosphoric acid. Clusters and etchants are crossed systematically, so this needn't be a workable etch, and one step's rate isn't a film's etch rate.", "cluster_smiles": "O[Si](O)(O)[O:2][B:1](O)O", "etchant_smiles": "[OH:3]P(O)(O)=O.[OH3+]", "numbered_atoms": "1 is the centre, 2 leaves it, and 3 or an atom like it attacks. Protons on N, O, S and halogens are free to move, so the names are of the starting forms.", "total_charge": 1, "method": {"search": "A learned potential (OrbMol-v2), with a correction for the solvent that we fitted to DFT, searched at random for the complexes, intermediates and saddles, with protons passing directly or by way of the other molecules. It kept only paths on which the named etchant breaks the named bond, though a water may bind the centre too, and which leave the cluster's other bonds whole. So an attack by another of the molecules, on another bond or on a capping group may be faster. Most of that search ran on a quicker network that we taught to copy the potential, which then refined the lowest. All structures are closed shells, so no path by way of radicals, or of the solid's own electrons and holes, was searched.", "structures_and_vibrations": "B3LYP-D4 in PySCF, in a C-PCM continuum of water with SMD's radii (but at least 2 Å for metals), then converged the lowest candidates, followed each saddle downhill to both its ends by relaxations in short steps, and gave the vibrations, by differences of its forces. Its basis is def2-SVP on H to F, and def2-TZVP on heavier atoms without the main groups' f functions, with diffuse functions on N, chalcogens and halogens. Every structure, vibration and energy here is from DFT or beyond. ", "energies": "Final energies are single points by PySCF, in the def2-TZVPD basis with density fitting, in SMD's continuum of water at 25 °C, with SMD18's radii for Br and I and at least 2 Å for each metal. Elements past Kr have def2's scalar-relativistic core potentials, and there is no other relativity, no spin–orbit coupling and no counterpoise correction. The second continuum is C-PCM, with 1.2 times the van der Waals radii (1.32 Å for H, and at least 2.4 Å for metals) and no surface tensions. The values in a vacuum are on the same structures. There most ions with two or more negative charges don't bind their last electrons, which only the basis holds in. CCSD(T) is a composite estimate of its basis limit in a vacuum, with ωB97M-V's solvation energy added: Hartree–Fock in quadruple zeta, MP2's correlation extrapolated from triple and quadruple zeta (both by PySCF), and Psi4's DLPNO-CCSD(T) less its local MP2 in triple zeta, with its normal cut-offs, but for a tight one on pairs and looser ones on triples. The bases are jun-cc-pV(n+d)Z for H, B to F and Al to Cl, cc-pwCVnZ for the d block, and aug-cc-pwCVnZ less its highest diffuse shell for the heavier p block, with core potentials from Cu on. The d block's outer cores and the heavier p block's d shells are correlated, and other cores are frozen. On 14 small reactions of ours, the local approximation was 0.014 eV (0.6% of their mean size) from canonical CCSD(T) on average, and at most 0.04 eV (3%), and bound every complex a little too weakly.", "charges_and_bond_orders": "Charges, Wiberg's bond orders (both in intrinsic atomic orbitals) and frontier levels are ωB97M-V's in SMD. Atoms are numbered by their lines in that point's own structure, and angles are in degrees.", "free_energies": "A free energy adds to each method's energy the zero-point and thermal terms of a rigid rotor and harmonic oscillator, with Grimme's free-rotor entropy for soft modes, at 1 mol/L. Each state is the lowest arrangement that was found for it, with no symmetry number or entropy of conformers, so values are for one bond. Changes of conformer and of hydrogen bonds, the moves of protons away from an intermediate's centre or within the reactants' and products' complexes, and a metal's uptake of water are all taken to be fast.", "barriers_and_rates": "The barrier is the largest rise in free energy along the path, from the separate reactants, their complex, or any intermediate that is reached before that rise's top. B3LYP-D4, with estimated thermal terms, judges which minima off the path are so reached. But where such a minimum seemed deep enough to raise the barrier, and its way in lay within about 30 kJ/mol of that top, ωB97M-V at 25 °C settles it for all methods. Every method's barrier is along the path that is lowest by ωB97M-V, which needn't be its own lowest. Rates are Eyring's, with no tunnelling or recrossing. The continuum is that of pure water at 25 °C at every temperature, which is a rough stand-in for a hot or concentrated bath, and its own entropy is counted in the energy. Bringing molecules together costs a gas's entropy here, so a barrier from the separate reactants probably grows too fast with temperature, by roughly 15 kJ/mol in 100 K, and these rates give no reliable activation energy."}, "known_errors": "These calculations missed their check against measurements, in every method. On 31 measured rates of molecules in water, ωB97M-V's barriers are 13 kJ/mol (17%) off on average, which is over a hundredfold in rate. It orders 49 of 53 clearly different pairs of molecules' rates rightly, but its differences are about as far off as the measured ones are large. Against 19 etch rates of Si, Ge and their compounds, each taken as one site's barrier, it's 27 kJ/mol (30%) off, and orders only 16 of 21 clear pairs rightly, so it doesn't predict selectivities. Its 22 activation energies are 30 kJ/mol (51%) too low on average. No molecule tested an oxidation, fluoride's attack on Si, or any bond of Si or Ge but Si–O, and nothing tested HfO₂, ZrO₂, a low-k film or any III–V compound but AlN. For four reactions of fluoroborates, ωB97M-V's barriers are 16 kJ/mol (17%) off on average. In our own tests, three new searches in place of the one, with an earlier and less thorough way of following them up, moved 102 barriers by 4 kJ/mol (6%) on average, 13 of them by over 10, and by at most 26. Converging and vibrating the structures again in a triple-zeta basis on every atom moved 21 smaller cases' barriers by 1.2 kJ/mol (1.4%) on average, and by at most 4. The forces leave out the grid's response. Adding it, on a finer grid, moved 34 structures' free energies by 0.3 kJ/mol on average (0.4% of a typical barrier), and by at most 3.", "separate_reactants": {"about": "The zero of every level is the cluster alone at 1 mol/L, and the etchant together with its waters at 1 mol/L, each in the continuum. That leaves out the coming together of H₃PO₄ and H₃O⁺ from a dilute bath, whose free energy is +10 kJ/mol by ωB97M-V at 1 mol/L, from three waters round each. The etchant's waters are arranged as in a further search, for forms with fewer hydrogen bonds, whose softer vibrations lower the free energy. ", "cluster": {"centre": "B2", "centre's_charge": 0.99, "centre's_neighbours": [{"atoms": "B2–O4", "group": "O(Si), which leaves", "length_ang": 1.375, "bond_order": 0.94, "charge": -0.89, "hydrogen_bonds_accepted": 0}, {"atoms": "B2–O1", "group": "OH", "length_ang": 1.367, "bond_order": 1.01, "charge": -0.75, "hydrogen_bonds_accepted": 0, "angle_from_the_leaving_atom": 121}, {"atoms": "B2–O3", "group": "OH", "length_ang": 1.369, "bond_order": 1.0, "charge": -0.75, "hydrogen_bonds_accepted": 0, "angle_from_the_leaving_atom": 119}], "highest_filled_eV": -11.565, "lowest_empty_eV": 0.49}, "etchant_with_its_waters": {"molecules": "H₄PO₄⁺ + 4 H₂O", "highest_filled_eV": -12.009, "imaginary_modes_counted_as_real_per_cm": ["22i"]}}, "mechanism": "associative: the centre takes a new group, and the bond breaks afterwards", "lowest_path_found": [{"point": "the reactants' complex", "molecules": "BSiH₅O₆ + H₃PO₄ + H₃O⁺ + 3 H₂O", "free_energy_at_25_C_kJ_per_mol": {"ωB97M-V": 27.9, "PBE0-D3(BJ)": 19.1, "r²SCAN-D4": 18.6, "LC-ωPBE-D3(BJ)": 30.6, "ωB97M-V in C-PCM": 30.2}, "energy_without_thermal_terms_by_ωB97M-V_kJ_per_mol": -66.6, "centre": "B6", "centre's_charge": 0.97, "centre's_neighbours": [{"atoms": "B6–O5", "group": "O(Si), which leaves", "length_ang": 1.37, "bond_order": 0.95, "charge": -0.86, "hydrogen_bonds_accepted": 0}, {"atoms": "B6–O7", "group": "OH", "length_ang": 1.38, "bond_order": 0.96, "charge": -0.71, "hydrogen_bonds_accepted": 1, "angle_from_the_leaving_atom": 116}, {"atoms": "B6–O8", "group": "OH", "length_ang": 1.363, "bond_order": 1.03, "charge": -0.73, "hydrogen_bonds_accepted": 0, "angle_from_the_leaving_atom": 119}]}, {"point": "saddle 1", "what": "Between the two ends of its descents, B6–O13 forms.", "unstable_mode_per_cm": "158i", "that_mode_mostly_changes": ["B6–O13"], "free_energy_at_25_C_kJ_per_mol": {"ωB97M-V": 59.6, "PBE0-D3(BJ)": 55.2, "r²SCAN-D4": 52.8, "LC-ωPBE-D3(BJ)": 63.8, "ωB97M-V in C-PCM": 67.7}, "energy_without_thermal_terms_by_ωB97M-V_kJ_per_mol": -38.7, "centre": "B6", "centre's_charge": 0.9, "centre's_neighbours": [{"atoms": "B6–O5", "group": "O(Si), which leaves", "length_ang": 1.419, "bond_order": 0.84, "charge": -0.89, "hydrogen_bonds_accepted": 0}, {"atoms": "B6–O7", "group": "OH", "length_ang": 1.404, "bond_order": 0.92, "charge": -0.78, "hydrogen_bonds_accepted": 0, "angle_from_the_leaving_atom": 119}, {"atoms": "B6–O8", "group": "OH", "length_ang": 1.418, "bond_order": 0.86, "charge": -0.73, "hydrogen_bonds_accepted": 1, "angle_from_the_leaving_atom": 111}, {"atoms": "B6–O13", "group": "O(P)", "length_ang": 1.81, "bond_order": 0.4, "charge": -0.91, "hydrogen_bonds_accepted": 0, "angle_from_the_leaving_atom": 103}]}, {"point": "intermediate 1", "what": "an adduct", "molecules": "BSiH₇PO₁₀⁻ + 2 H₃O⁺ + 2 H₂O", "free_energy_at_25_C_kJ_per_mol": {"ωB97M-V": 48.0, "PBE0-D3(BJ)": 39.4, "r²SCAN-D4": 37.5, "LC-ωPBE-D3(BJ)": 44.7, "ωB97M-V in C-PCM": 67.9}, "energy_without_thermal_terms_by_ωB97M-V_kJ_per_mol": -50.5, "centre": "B6", "centre's_charge": 0.88, "centre's_neighbours": [{"atoms": "B6–O5", "group": "O(Si), which leaves", "length_ang": 1.437, "bond_order": 0.83, "charge": -0.89, "hydrogen_bonds_accepted": 0}, {"atoms": "B6–O7", "group": "OH", "length_ang": 1.457, "bond_order": 0.79, "charge": -0.72, "hydrogen_bonds_accepted": 1, "angle_from_the_leaving_atom": 110}, {"atoms": "B6–O8", "group": "OH", "length_ang": 1.47, "bond_order": 0.77, "charge": -0.7, "hydrogen_bonds_accepted": 1, "angle_from_the_leaving_atom": 113}, {"atoms": "B6–O13", "group": "O(P)", "length_ang": 1.547, "bond_order": 0.63, "charge": -0.87, "hydrogen_bonds_accepted": 0, "angle_from_the_leaving_atom": 105}]}, {"point": "saddle 2", "what": "Between the two ends of its descents, H26 moves from O17 to O5.", "unstable_mode_per_cm": "658i", "that_mode_mostly_changes": ["O5–H26", "O17–H26"], "free_energy_at_25_C_kJ_per_mol": {"ωB97M-V": 66.7, "PBE0-D3(BJ)": 56.7, "r²SCAN-D4": 53.4, "LC-ωPBE-D3(BJ)": 63.9, "ωB97M-V in C-PCM": 84.1}, "energy_without_thermal_terms_by_ωB97M-V_kJ_per_mol": -24.2, "note": "By ωB97M-V, with the thermal terms, it lies under a neighbouring minimum, and so is no barrier from that side.", "centre": "B6", "centre's_charge": 0.89, "centre's_neighbours": [{"atoms": "B6–O5", "group": "O(Si), which leaves", "length_ang": 1.526, "bond_order": 0.65, "charge": -0.81, "hydrogen_bonds_accepted": 1}, {"atoms": "B6–O7", "group": "OH", "length_ang": 1.43, "bond_order": 0.87, "charge": -0.77, "hydrogen_bonds_accepted": 0, "angle_from_the_leaving_atom": 106}, {"atoms": "B6–O8", "group": "OH", "length_ang": 1.458, "bond_order": 0.79, "charge": -0.71, "hydrogen_bonds_accepted": 1, "angle_from_the_leaving_atom": 110}, {"atoms": "B6–O13", "group": "O(P)", "length_ang": 1.497, "bond_order": 0.7, "charge": -0.85, "hydrogen_bonds_accepted": 0, "angle_from_the_leaving_atom": 109}], "other_changing_bonds": [{"atoms": "O5–H26", "length_ang": 1.214, "bond_order": 0.4}, {"atoms": "O17–H26", "length_ang": 1.208, "bond_order": 0.42}]}, {"point": "intermediate 2", "what": "an adduct", "molecules": "BSiH₈PO₁₀ + H₃O⁺ + 3 H₂O", "free_energy_at_25_C_kJ_per_mol": {"ωB97M-V": 68.7, "PBE0-D3(BJ)": 62.4, "r²SCAN-D4": 61.2, "LC-ωPBE-D3(BJ)": 69.3, "ωB97M-V in C-PCM": 83.8}, "energy_without_thermal_terms_by_ωB97M-V_kJ_per_mol": -30.7, "centre": "B6", "centre's_charge": 0.9, "centre's_neighbours": [{"atoms": "B6–O5", "group": "OH(Si), which leaves", "length_ang": 1.624, "bond_order": 0.52, "charge": -0.76, "hydrogen_bonds_accepted": 0}, {"atoms": "B6–O7", "group": "OH", "length_ang": 1.437, "bond_order": 0.84, "charge": -0.72, "hydrogen_bonds_accepted": 1, "angle_from_the_leaving_atom": 106}, {"atoms": "B6–O8", "group": "OH", "length_ang": 1.417, "bond_order": 0.9, "charge": -0.76, "hydrogen_bonds_accepted": 0, "angle_from_the_leaving_atom": 106}, {"atoms": "B6–O13", "group": "O(P)", "length_ang": 1.464, "bond_order": 0.76, "charge": -0.83, "hydrogen_bonds_accepted": 0, "angle_from_the_leaving_atom": 106}]}, {"point": "saddle 3", "what": "Between the two ends of its descents, B6–O5 breaks.", "unstable_mode_per_cm": "146i", "that_mode_mostly_changes": ["O5–B6"], "free_energy_at_25_C_kJ_per_mol": {"ωB97M-V": 65.6, "PBE0-D3(BJ)": 62.1, "r²SCAN-D4": 60.1, "LC-ωPBE-D3(BJ)": 68.9, "ωB97M-V in C-PCM": 77.5}, "energy_without_thermal_terms_by_ωB97M-V_kJ_per_mol": -33.3, "note": "By ωB97M-V, with the thermal terms, it lies under a neighbouring minimum, and so is no barrier from that side.", "centre": "B6", "centre's_charge": 0.91, "centre's_neighbours": [{"atoms": "B6–O5", "group": "OH(Si), which leaves", "length_ang": 1.864, "bond_order": 0.34, "charge": -0.81, "hydrogen_bonds_accepted": 0}, {"atoms": "B6–O7", "group": "OH", "length_ang": 1.388, "bond_order": 0.96, "charge": -0.76, "hydrogen_bonds_accepted": 0, "angle_from_the_leaving_atom": 102}, {"atoms": "B6–O8", "group": "OH", "length_ang": 1.396, "bond_order": 0.93, "charge": -0.74, "hydrogen_bonds_accepted": 1, "angle_from_the_leaving_atom": 103}, {"atoms": "B6–O13", "group": "O(P)", "length_ang": 1.445, "bond_order": 0.78, "charge": -0.83, "hydrogen_bonds_accepted": 0, "angle_from_the_leaving_atom": 100}]}, {"point": "the products' complex", "molecules": "BH₄PO₆ + SiH₄O₄ + H₃O⁺ + 3 H₂O", "free_energy_at_25_C_kJ_per_mol": {"ωB97M-V": 47.4, "PBE0-D3(BJ)": 42.8, "r²SCAN-D4": 40.5, "LC-ωPBE-D3(BJ)": 52.4, "ωB97M-V in C-PCM": 58.0}, "energy_without_thermal_terms_by_ωB97M-V_kJ_per_mol": -46.9, "centre": "B6", "centre's_charge": 0.97, "centre's_neighbours": [{"atoms": "B6–O5", "group": "OH(Si), which leaves", "length_ang": 2.719, "bond_order": 0.06, "charge": -0.9, "hydrogen_bonds_accepted": 0}, {"atoms": "B6–O7", "group": "OH", "length_ang": 1.355, "bond_order": 1.05, "charge": -0.73, "hydrogen_bonds_accepted": 0}, {"atoms": "B6–O8", "group": "OH", "length_ang": 1.365, "bond_order": 1.0, "charge": -0.71, "hydrogen_bonds_accepted": 1}, {"atoms": "B6–O13", "group": "O(P)", "length_ang": 1.399, "bond_order": 0.86, "charge": -0.82, "hydrogen_bonds_accepted": 0}]}], "barrier": {"at_25_C_kJ_per_mol": {"ωB97M-V": 68.7, "PBE0-D3(BJ)": 62.4, "r²SCAN-D4": 61.2, "LC-ωPBE-D3(BJ)": 69.3, "ωB97M-V in C-PCM": 84.1}, "range_over_the_methods_kJ_per_mol": 22.9, "that_range_as_percent_of_ωB97M-V's_barrier": 33, "by_ωB97M-V_it_runs": "from the separate reactants to intermediate 2", "its_parts_by_ωB97M-V_kJ_per_mol": {"energy_in_a_vacuum": -37.4, "the_continuum": 6.7, "zero_point_energy": 25.3, "thermal_enthalpy": -11.0, "minus_T_times_entropy": 85.2}, "the_same_rise_by_the_structures'_B3LYP-D4_kJ_per_mol": 46.5}, "rates": [{"celsius": 25, "barrier_by_ωB97M-V_kJ_per_mol": 68.7, "log10_of_the_rate_per_second_with_1_mol_per_L_of_etchant_with_its_parts_together": {"ωB97M-V": 0.8, "PBE0-D3(BJ)": 1.9, "r²SCAN-D4": 2.1, "LC-ωPBE-D3(BJ)": 0.6, "ωB97M-V in C-PCM": -1.9}}, {"celsius": 80, "barrier_by_ωB97M-V_kJ_per_mol": 83.0, "log10_of_the_rate_per_second_with_1_mol_per_L_of_etchant_with_its_parts_together": {"ωB97M-V": 0.6, "PBE0-D3(BJ)": 1.5, "r²SCAN-D4": 1.7, "LC-ωPBE-D3(BJ)": 0.5, "ωB97M-V in C-PCM": -1.8}}, {"celsius": 160, "barrier_by_ωB97M-V_kJ_per_mol": 103.6, "log10_of_the_rate_per_second_with_1_mol_per_L_of_etchant_with_its_parts_together": {"ωB97M-V": 0.5, "PBE0-D3(BJ)": 1.2, "r²SCAN-D4": 1.4, "LC-ωPBE-D3(BJ)": 0.4, "ωB97M-V in C-PCM": -1.5}}], "other_minima": [{"point": "intermediate 3", "what": "an adduct", "molecules": "BSiH₈PO₁₀ + H₃O⁺ + 3 H₂O", "free_energy_at_25_C_kJ_per_mol": {"ωB97M-V": 38.4, "PBE0-D3(BJ)": 32.9, "r²SCAN-D4": 31.5, "LC-ωPBE-D3(BJ)": 40.7, "ωB97M-V in C-PCM": 50.9}, "energy_without_thermal_terms_by_ωB97M-V_kJ_per_mol": -69.0, "centre": "B6", "centre's_charge": 0.9, "centre's_neighbours": [{"atoms": "B6–O5", "group": "O(Si), which leaves", "length_ang": 1.42, "bond_order": 0.84, "charge": -0.89, "hydrogen_bonds_accepted": 0}, {"atoms": "B6–O7", "group": "OH", "length_ang": 1.415, "bond_order": 0.9, "charge": -0.78, "hydrogen_bonds_accepted": 0, "angle_from_the_leaving_atom": 115}, {"atoms": "B6–O8", "group": "OH₂", "length_ang": 1.591, "bond_order": 0.55, "charge": -0.6, "hydrogen_bonds_accepted": 0, "angle_from_the_leaving_atom": 106}, {"atoms": "B6–O13", "group": "O(P)", "length_ang": 1.492, "bond_order": 0.71, "charge": -0.85, "hydrogen_bonds_accepted": 0, "angle_from_the_leaving_atom": 111}]}], "ways_into_side_wells": [{"from": "intermediate 1", "to": "intermediate 3", "point": "saddle 4", "what": "Between the two ends of its descents, H22 moves from O15 to O8.", "unstable_mode_per_cm": "409i", "that_mode_mostly_changes": ["O8–H22", "O15–H22"], "free_energy_at_25_C_kJ_per_mol": {"ωB97M-V": 43.7, "PBE0-D3(BJ)": 34.6, "r²SCAN-D4": 32.2, "LC-ωPBE-D3(BJ)": 39.8, "ωB97M-V in C-PCM": 62.7}, "energy_without_thermal_terms_by_ωB97M-V_kJ_per_mol": -50.5, "note": "By ωB97M-V, with the thermal terms, it lies under a neighbouring minimum, and so is no barrier from that side.", "centre": "B6", "centre's_charge": 0.89, "centre's_neighbours": [{"atoms": "B6–O5", "group": "O(Si), which leaves", "length_ang": 1.433, "bond_order": 0.84, "charge": -0.89, "hydrogen_bonds_accepted": 0}, {"atoms": "B6–O7", "group": "OH", "length_ang": 1.453, "bond_order": 0.8, "charge": -0.72, "hydrogen_bonds_accepted": 1, "angle_from_the_leaving_atom": 111}, {"atoms": "B6–O8", "group": "OH", "length_ang": 1.489, "bond_order": 0.72, "charge": -0.67, "hydrogen_bonds_accepted": 1, "angle_from_the_leaving_atom": 112}, {"atoms": "B6–O13", "group": "O(P)", "length_ang": 1.532, "bond_order": 0.65, "charge": -0.87, "hydrogen_bonds_accepted": 0, "angle_from_the_leaving_atom": 106}], "other_changing_bonds": [{"atoms": "O8–H22", "length_ang": 1.273, "bond_order": 0.36}, {"atoms": "O15–H22", "length_ang": 1.158, "bond_order": 0.47}]}], "net_reaction": {"about": "That bond's reaction with the neutral reagent, between separate molecules in the continuum with no explicit water, each at 1 mol/L but for water, which is pure. Against eight measured equilibria, ωB97M-V's net reactions are 28 kJ/mol (109%) too favourable for the four in which HF replaces a borate's OH, and 6 (47%) off on average for the rest.", "smiles": "O=P(O)(O)O + OB(O)O[Si](O)(O)O >> O=P(O)(O)OB(O)O + O[Si](O)(O)O", "free_energy_at_25_C_kJ_per_mol": {"ωB97M-V": 6.8, "PBE0-D3(BJ)": 7.2, "r²SCAN-D4": 7.4, "LC-ωPBE-D3(BJ)": 7.4, "CCSD(T)": 6.7, "ωB97M-V in C-PCM": 8.0}, "energy_without_thermal_terms_by_ωB97M-V_kJ_per_mol": 6.8}, "other_saddles_or_held_points": {"about": "These are the structures' own B3LYP-D4 energies, with no thermal terms, above the reactants' complex. None is on the paths above.", "list": [{"between": ["intermediate 3", "an adduct"], "is_a_saddle": true, "energy_kJ_per_mol": 42.4, "changing_bonds_ang": ["O–H 1.22", "O–H 1.20"]}, {"between": ["the products' complex", "intermediate 1"], "is_a_saddle": true, "energy_kJ_per_mol": 55.2, "changing_bonds_ang": ["O–B 1.97", "O–H 1.02", "O–H 1.57"]}]}, "starts_in_the_search": 10263, "series": ["B–OSi(OH)₃, with OH or F on the centre, in which what changes is the number of F groups on the centre", "B(OH)₂ bound to a bridge, in which what changes is the group that leaves", "B(OH)₂–OSi(OH)₃ with each etchant"], "structures_ang": {"the separate cluster": ["O 2.422 1.452 0.560", "B 1.533 0.458 0.258", "O 1.956 -0.838 0.142", "O 0.203 0.745 0.060", "Si -1.135 -0.137 -0.262", "O -1.400 -1.011 1.094", "O -0.992 -1.056 -1.603", "O -2.360 0.864 -0.652", "H 2.009 2.328 0.617", "H 2.907 -0.954 0.293", "H -2.158 -1.614 1.121", "H -0.351 -1.783 -1.606", "H -2.633 1.546 -0.021"], "the reactants' complex": ["O -0.823 1.989 1.348", "Si -0.098 0.831 2.267", "O -0.306 1.093 3.857", "O -0.688 -0.583 1.716", "O 1.503 0.732 2.041", "B 2.554 1.381 1.450", "O 3.660 0.608 1.161", "O 2.463 2.719 1.207", "O 1.624 -1.993 -2.380", "P 1.633 -1.182 -1.053", "O 0.555 -1.894 -0.165", "O 3.065 -1.481 -0.477", "O 1.408 0.292 -1.180", "O -0.798 1.462 -1.273", "O -3.131 -1.060 0.810", "O -2.393 -0.483 -1.773", "O -0.771 -2.222 -3.272", "H -0.735 2.927 1.584", "H -1.200 1.177 4.224", "H -1.646 -0.710 1.463", "H 4.408 1.099 0.785", "H 3.236 3.116 0.779", "H 0.683 -2.096 -2.786", "H 0.117 -1.365 0.572", "H 3.379 -0.782 0.161", "H -1.489 0.731 -1.482", "H 0.128 0.981 -1.285", "H -0.927 1.743 -0.322", "H -3.852 -0.487 1.118", "H -3.422 -1.966 1.010", "H -2.724 -0.773 -0.886", "H -3.182 -0.245 -2.285", "H -0.875 -1.931 -4.192", "H -1.357 -1.630 -2.743"], "saddle 1": ["O 0.730 -1.582 1.514", "Si -0.105 -2.080 0.186", "O -1.634 -2.503 0.608", "O 0.755 -3.276 -0.513", "O -0.284 -0.907 -0.897", "B 0.403 -0.437 -2.046", "O 0.920 -1.363 -2.964", "O -0.259 0.676 -2.626", "O 1.385 1.858 0.595", "P 2.410 0.913 -0.096", "O 3.672 1.820 -0.333", "O 2.873 -0.124 0.981", "O 1.914 0.286 -1.360", "O -0.706 2.460 -0.746", "O -2.258 1.450 1.090", "O -0.276 0.665 2.604", "O -3.570 -0.570 0.312", "H 0.301 -0.876 2.065", "H -1.783 -3.080 1.374", "H 1.109 -4.012 0.009", "H 1.250 -2.166 -2.533", "H 0.153 0.967 -3.453", "H 0.583 2.177 0.036", "H 4.434 1.391 -0.764", "H 2.155 -0.777 1.245", "H -1.738 1.862 0.324", "H -0.840 3.367 -1.063", "H -0.602 1.867 -1.549", "H -2.797 0.631 0.737", "H -1.561 1.118 1.745", "H 0.431 1.221 2.218", "H -0.298 0.866 3.554", "H -3.824 -0.513 -0.623", "H -2.943 -1.329 0.371"], "intermediate 1": ["O 3.536 2.310 -0.215", "Si 2.373 1.166 -0.189", "O 3.069 -0.289 -0.489", "O 1.769 1.206 1.346", "O 1.217 1.535 -1.265", "B -0.035 0.866 -1.493", "O -1.127 1.610 -0.880", "O -0.340 0.685 -2.920", "O -0.017 -2.932 -0.660", "P -0.819 -1.609 -0.301", "O -2.216 -1.588 -0.827", "O -0.873 -1.529 1.271", "O 0.122 -0.530 -0.848", "O 1.415 -1.221 2.510", "O -2.494 -0.529 -3.123", "O -0.677 2.173 1.534", "O -2.155 0.482 2.757", "H 3.925 2.561 -1.067", "H 2.454 -1.008 -0.708", "H 1.720 0.344 1.832", "H -2.008 1.256 -1.073", "H -1.559 0.003 -3.141", "H -0.422 -3.756 -0.337", "H 2.097 -1.876 2.283", "H 0.018 -1.468 1.743", "H -0.946 1.986 0.543", "H 0.376 0.228 -3.388", "H 1.341 -1.247 3.478", "H -2.491 -1.193 -3.836", "H -2.470 -1.030 -2.219", "H -1.247 1.532 2.102", "H 0.278 1.852 1.580", "H -1.965 0.342 3.698", "H -1.851 -0.332 2.302"], "saddle 2": ["O 0.349 -2.791 0.069", "Si 0.255 -1.869 -1.280", "O -1.265 -1.789 -1.824", "O 1.221 -2.556 -2.394", "O 0.747 -0.317 -0.905", "B 1.722 0.042 0.212", "O 2.560 -1.104 0.384", "O 2.423 1.275 -0.125", "O -0.245 0.941 3.547", "P -0.324 1.016 1.966", "O -0.477 2.449 1.584", "O -1.585 0.207 1.509", "O 0.948 0.306 1.466", "O 0.901 3.249 -0.363", "O -1.670 -2.296 1.878", "O -2.619 0.464 -1.036", "O -0.431 1.490 -2.001", "H 1.191 -2.666 0.551", "H -1.865 -1.057 -1.539", "H 1.289 -2.164 -3.278", "H 3.173 -1.001 1.125", "H 3.061 1.144 -0.842", "H -0.123 0.051 3.924", "H 0.303 3.025 0.457", "H -1.612 -0.813 1.703", "H 0.205 0.606 -1.479", "H 1.625 2.488 -0.309", "H 0.353 2.977 -1.135", "H -0.940 -2.620 1.300", "H -1.431 -2.561 2.780", "H -3.555 0.687 -1.156", "H -2.436 0.478 -0.070", "H -0.364 1.434 -2.971", "H -1.383 1.273 -1.747"], "intermediate 2": ["O 0.817 -2.568 0.525", "Si 0.559 -1.913 -0.951", "O -0.957 -2.188 -1.418", "O 1.640 -2.419 -2.050", "O 0.792 -0.251 -0.836", "B 1.781 0.477 0.227", "O 2.205 1.704 -0.388", "O 2.772 -0.478 0.563", "O -0.269 1.491 3.428", "P -0.393 1.310 1.860", "O -0.781 2.621 1.274", "O -1.496 0.239 1.578", "O 0.978 0.745 1.421", "O 0.228 3.218 -0.967", "O -1.113 -2.109 2.427", "O -2.678 -0.185 -0.896", "O -0.806 1.187 -2.247", "H 1.665 -2.315 0.936", "H -1.680 -1.538 -1.211", "H 1.806 -3.367 -2.174", "H 2.858 1.575 -1.093", "H 3.494 -0.521 -0.080", "H -0.006 0.698 3.930", "H -0.267 2.600 -1.587", "H -1.359 -0.725 1.947", "H 0.217 0.355 -1.434", "H -0.248 3.087 -0.059", "H 1.109 2.714 -0.805", "H -1.888 -2.681 2.313", "H -0.439 -2.437 1.787", "H -3.645 -0.239 -0.936", "H -2.443 0.053 0.028", "H -0.796 1.053 -3.208", "H -1.657 0.807 -1.904"], "saddle 3": ["O 0.799 -2.605 0.342", "Si 0.331 -1.884 -1.057", "O -1.256 -2.038 -1.288", "O 1.022 -2.553 -2.373", "O 0.786 -0.296 -0.877", "B 2.033 0.335 0.357", "O 2.462 1.508 -0.248", "O 2.926 -0.731 0.471", "O 0.257 1.618 3.392", "P -0.067 1.219 1.896", "O -0.334 2.396 1.021", "O -1.283 0.240 1.904", "O 1.207 0.411 1.540", "O -1.623 2.196 -1.155", "O -0.890 -2.170 2.492", "O -2.782 0.008 -0.401", "O 0.262 1.440 -2.824", "H 1.682 -2.320 0.654", "H -1.875 -1.334 -0.963", "H 1.982 -2.681 -2.394", "H 1.823 2.233 -0.182", "H 3.602 -0.736 -0.222", "H -0.456 2.086 3.862", "H -1.089 2.328 -0.281", "H -1.110 -0.747 2.211", "H 0.646 0.340 -1.633", "H -0.947 1.965 -1.866", "H -2.172 1.357 -0.980", "H -0.253 -2.451 1.793", "H -0.430 -2.299 3.336", "H -3.748 -0.072 -0.354", "H -2.454 0.077 0.525", "H 0.957 2.091 -3.016", "H -0.004 1.071 -3.683"], "the products' complex": ["O 0.870 -2.512 0.239", "Si 0.292 -1.913 -1.186", "O -1.318 -2.106 -1.257", "O 0.835 -2.799 -2.454", "O 0.777 -0.361 -1.214", "B 2.334 0.428 0.872", "O 2.728 1.540 0.205", "O 3.036 -0.743 0.824", "O 0.147 1.723 3.437", "P -0.060 1.234 1.948", "O -0.219 2.355 0.984", "O -1.241 0.232 1.911", "O 1.244 0.390 1.747", "O -1.600 2.179 -1.157", "O -0.828 -2.168 2.352", "O -2.782 0.027 -0.367", "O 0.011 1.475 -3.092", "H 1.714 -2.117 0.546", "H -1.902 -1.375 -0.938", "H 1.785 -2.976 -2.522", "H 2.129 2.298 0.297", "H 3.796 -0.724 0.222", "H -0.588 2.245 3.808", "H -1.012 2.292 -0.324", "H -1.054 -0.793 2.164", "H 0.546 0.240 -1.957", "H -0.994 1.958 -1.937", "H -2.157 1.348 -0.958", "H -0.181 -2.408 1.640", "H -0.374 -2.334 3.193", "H -3.749 -0.023 -0.300", "H -2.436 0.090 0.552", "H 0.671 2.131 -3.371", "H -0.421 1.170 -3.907"], "intermediate 3": ["O -0.624 -2.235 1.901", "Si -0.861 -2.207 0.263", "O -2.363 -1.726 -0.126", "O -0.778 -3.710 -0.379", "O 0.297 -1.201 -0.233", "B 1.095 -1.005 -1.390", "O 1.791 -2.157 -1.828", "O 0.093 -0.567 -2.546", "O 2.428 0.640 1.257", "P 2.082 1.256 -0.139", "O 0.882 2.156 -0.090", "O 3.398 2.009 -0.582", "O 2.018 0.155 -1.217", "O -1.077 1.635 -1.891", "O -0.915 1.882 1.716", "O 0.450 0.021 2.876", "O -2.735 0.951 0.142", "H -1.258 -2.716 2.455", "H -2.588 -0.771 -0.003", "H 0.042 -4.214 -0.276", "H 2.485 -1.956 -2.471", "H 0.509 -0.501 -3.422", "H 1.671 0.390 1.877", "H -0.360 2.000 -1.314", "H 3.614 2.801 -0.058", "H -0.502 1.143 2.278", "H -1.238 2.290 -2.589", "H -0.401 0.310 -2.366", "H -0.198 2.071 1.010", "H -1.706 1.499 1.194", "H 0.627 0.018 3.830", "H 0.067 -0.865 2.642", "H -2.318 1.269 -0.699", "H -3.625 1.337 0.178"], "saddle 4": ["O 3.519 2.316 -0.240", "Si 2.364 1.167 -0.194", "O 3.061 -0.287 -0.493", "O 1.769 1.214 1.344", "O 1.193 1.522 -1.261", "B -0.052 0.846 -1.468", "O -1.149 1.588 -0.870", "O -0.353 0.666 -2.915", "O -0.046 -2.942 -0.650", "P -0.846 -1.617 -0.291", "O -2.240 -1.586 -0.814", "O -0.884 -1.529 1.282", "O 0.106 -0.544 -0.842", "O 1.418 -1.214 2.501", "O -2.454 -0.517 -3.178", "O -0.677 2.179 1.542", "O -2.132 0.490 2.787", "H 3.906 2.557 -1.095", "H 2.449 -1.010 -0.705", "H 1.719 0.352 1.831", "H -2.027 1.213 -1.040", "H -1.444 0.048 -3.134", "H -0.453 -3.764 -0.325", "H 2.101 -1.864 2.266", "H 0.011 -1.467 1.746", "H -0.955 1.987 0.559", "H 0.367 0.215 -3.385", "H 1.352 -1.245 3.470", "H -2.419 -1.184 -3.885", "H -2.481 -1.014 -2.294", "H -1.240 1.537 2.120", "H 0.280 1.862 1.581", "H -1.922 0.349 3.724", "H -1.840 -0.325 2.325"]}, "run_times": ["search by a learned potential (OrbMol-v2) plus a model of solvation (34 atoms): 870 s on 32 vCPUs (Intel Xeon).", "convergence of saddles, with the descents to their ends, by B3LYP-D4 in C-PCM water, in PySCF, 8 runs (34 atoms): 536 to 2,179 s each on 16 vCPUs (AMD EPYC, Intel Xeon).", "relaxation of the lowest candidates by B3LYP-D4 in C-PCM water, in PySCF, 8 runs (34 atoms): 74 to 967 s each on 16 vCPUs (AMD EPYC, Intel Xeon).", "vibrations by B3LYP-D4 in C-PCM water, in PySCF, 10 runs (34 atoms): 1,245 to 1,586 s each on 32 vCPUs (AMD EPYC, Intel Xeon).", "def2-TZVPD single points in PySCF, in four functionals in SMD water, and in ωB97M-V also in C-PCM and a vacuum, 13 runs (34 atoms): 1,046 to 1,991 s each on 8 vCPUs (AMD EPYC).", "search by a learned potential (OrbMol-v2) plus a model of solvation, 4 runs (12 to 21 atoms): 113 to 1,065 s each on 16 vCPUs (AMD EPYC, Intel Xeon).", "relaxation of the lowest candidates by B3LYP-D4 in C-PCM water, in PySCF, 4 runs (8 to 13 atoms): 57 to 233 s each on 4 vCPUs (AMD EPYC).", "vibrations by B3LYP-D4 in C-PCM water, in PySCF, 3 runs (13 to 21 atoms): 165 to 357 s each on 16 vCPUs (AMD EPYC, Intel Xeon).", "relaxation of the lowest candidates by B3LYP-D4 in C-PCM water, in PySCF, 2 runs (21 atoms): 169 to 338 s each on 8 vCPUs (AMD EPYC).", "def2-TZVPD single points in PySCF, in four functionals in SMD water, and in ωB97M-V also in C-PCM and a vacuum, 6 runs (8 to 21 atoms): 118 to 501 s each on 4 vCPUs (AMD EPYC, Intel Xeon).", "search by a learned potential (OrbMol-v2) plus a model of solvation, 2 runs (8 to 9 atoms): 161 to 208 s each on 4 vCPUs (AMD EPYC).", "vibrations by B3LYP-D4 in C-PCM water, in PySCF, 3 runs (8 to 12 atoms): 62 to 234 s each on 4 vCPUs (AMD EPYC)."]}